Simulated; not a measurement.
{"formula": "YScO3", "space_group": "Pnma", "property": "point defect", "of": {"defect": "N on O's site", "site": ["O", "8d", 0.1939, 0.5677, 0.691]}, "method": {"name": "r²SCAN supercell at one k-point, searched from several starting structures in PBEsol, relaxed in VASP, given its energies by single points in our DFT code, corrected for its size, and set against HSE06's band edges", "program": "VASP 6.6.1 for the supercells' structures, with our DFT code for their energies, our DFT code for the band edges and the permittivity, and pydefect 0.10.1 for the correction", "known_error": "Twenty-four acceptors' levels were 0.26 eV from measured ones on average, and mostly too deep; formation energies were 0.5 eV off for Schottky and Frenkel pairs, nearly all in halides, and a like calculation of neutral oxygen vacancies was 0.8 eV off. All those tests but the oxygen vacancies' had VASP's energies for the supercells, and not our DFT code's. The cells weren't relaxed again in our DFT code, which would usually change the energies only slightly. A capture's relaxation and emission peak are more sensitive to that."}, "notes": ["The remaining notes are on the crystal's structure and ground state.", "The gap in r²SCAN is typically 20 to 30% too narrow, by our tests."], "values": {"host_band_gap_eV": 6.33, "stable_charges": null, "transition_levels": [{"charges": "+3/+2", "above_valence_band_eV": null, "below_conduction_band_eV": null}, {"charges": "+2/+1", "above_valence_band_eV": null, "below_conduction_band_eV": null}, {"charges": "+1/0", "above_valence_band_eV": null, "below_conduction_band_eV": null}, {"charges": "0/-1", "above_valence_band_eV": 2.09, "below_conduction_band_eV": 4.24}], "formation_energy_with_fermi_level_at_valence_band_top_eV": {"+3": null, "+2": null, "+1": null, "0": 2.48, "-1": 4.57}, "formation_energy_with_fermi_level_in_mid_gap_eV": 1.4, "growth_for_these_energies": {"favours_the_defect": "most", "chemical_potentials_from_elements_at_0_K_eV": {"N": -1.03, "O": -4.21}, "in_equilibrium_with": ["the phases into which the crystal would decompose, in its place", "N₂ gas at 1000 K and 1 bar", "solid Y₃ScO₆ (structure by analogy)", "solid ScN from the Materials Project"]}, "unpaired_electrons": {"+3": null, "+2": null, "+1": null, "0": 1, "-1": 0}, "capture_of_a_carrier": {"charge_before": 0, "captures": "electron", "zero_phonon_line_eV": 4.24, "relaxation_energy_eV": null, "mean_phonon_energy_meV": null, "huang_rhys_factor": null, "classical_barrier_to_nonradiative_capture_eV": null, "emission_peak_if_radiative_eV": null, "emission_width_at_300_K_eV": null}}, "structure": {"cell": {"a": 5.712, "b": 7.911, "c": 5.421}, "sites": [["Y", "4c", 0.0631, 0.25, 0.4803], ["Sc", "4a", 0, 0, 0], ["O", "4c", 0.4433, 0.25, 0.6292], ["O", "8d", 0.1939, 0.5677, 0.691]], "relaxed_in": "r²SCAN", "starting_structure": "a calculated one from the Materials Project"}, "ground_state": {"method": "r²SCAN", "program": "our DFT code", "energy_above_hull_meV_per_atom": 15, "magnetic_order": "none"}, "notes_on_the_results": {"notes": ["Charges from +3 to −1 were calculated, in a supercell of 80 atoms whose images lie 10.8 Å apart. There, at one mean-value k-point, away from Γ, VASP relaxed 16 defect structures with PBEsol, and then, with r²SCAN, the best at each charge that the defect held. A relaxation stops, often at its first step in the second functional, once it is predicted to gain under 4 meV more in the first or 8 meV in the second, and that gain is counted. One that runs out of steps may have up to 50 meV left. The size correction (after Kumagai and Oba) uses a static permittivity of 21 to 34 by axis. Of two sites it is on the one that is lowest at a charge of −1, by 0.12 eV in PBEsol. Its other charges were started only there, and on another site its levels may differ.", "Aligned by the mean electrostatic potential, HSE06's valence-band top lies 0.71 eV below r²SCAN's, and its conduction-band bottom 0.54 eV above r²SCAN's, whose gap is 5.08 eV with the supercell's settings. Unless it is said below, a deep level stays put while those edges move, so its depth changes by that edge's shift.", "The formation energies and levels are from single points in our DFT code with r²SCAN, at the same k-point, on the structures that VASP relaxed: the perfect cell's and the defect's at charges of +3, +2, +1, 0 and −1. The elements' energies are our DFT code's too, as the chemical potentials are. The structures, the spins, the orbitals that decide which states count and the relaxation that follows a capture are VASP's. So are r²SCAN's own gap and band edges above, and the energy by which the perfect crystal traps a carrier, which therefore compares only roughly with the energies here.", "At a charge of −1, it has 2 Sc at 2.05 Å and 2 Y at 2.23 to 2.51 Å, where O had 2 Sc at 2.09 Å and 2 Y at 2.26 to 2.54 Å. At a charge of 0, with one unpaired electron and 69% of the atoms' spin on one N, it has 2 Sc at 2.15 Å and 2 Y at 2.33 to 2.50 Å, where O had 2 Sc at 2.09 Å and 2 Y at 2.26 to 2.54 Å. At a charge of +1, it has 1 O at 1.56 Å, 2 Sc at 2.26 Å and 2 Y at 2.28 to 2.35 Å, where O had 2 Sc at 2.09 Å and 2 Y at 2.26 to 2.54 Å, and lies 0.6 Å off the site. At a charge of +2, with one unpaired electron and 62% of the atoms' spin on one N, it has 1 O at 1.40 Å and 2 Y at 2.32 to 2.38 Å, where O had 2 Sc at 2.09 Å and 2 Y at 2.26 to 2.54 Å, and lies 0.8 Å off the site, and one O atom has moved 0.7 Å towards the defect's site. At a charge of +3, it has 2 O at 1.46 to 1.52 Å and 1 Y at 2.40 Å, where O had 2 Sc at 2.09 Å and 2 Y at 2.26 to 2.54 Å, and lies 1.5 Å off the site.", "These energies put the crystal 15 meV per atom above its competing phases of other formulas, which is within the functional's error, so it is taken as level with them, which narrows the chemical potentials' range or fixes them.", "At a charge of 0 the defect can capture an electron from the conduction-band bottom, which frees 4.24 eV. The energy that the atoms then give to phonons is too sensitive to the small forces that were left on the initial structure, so it isn't given, and nor is what follows from it. Any error in HSE06's gap passes into these energies. The electron is taken from its band's edge, though by this method it first traps itself in this crystal, by 0.47 eV, which would lower the zero-phonon line by as much.", "N₂ and O₂ are taken as no richer than at 1000 K and 1 bar, and all else is at 0 K. With the Fermi level near enough to the valence-band top, or less than 1.76 eV below the conduction-band bottom, its energy is below zero, so it would form until it had pushed the Fermi level back.", "The charge +1 came out stable by no more than this method's error, so it may not be stable at all. No charge more positive than +3 was calculated, though it may reach one, so a level may be missing, and the formation energy too high. Only the nearest neighbours are listed, so longer bonds may be left out. HSE06 often makes so wide a gap too narrow, by a few tenths of an eV or, in the widest, by over 2 eV, so levels may lie further from one edge or both than is given, and one just inside the true gap may be missed. The edges' error also passes into the formation energies of charged states, and of those with a shallow or localised carrier.", "With two or more holes, this defect may have a lower structure than the search found, since the atoms around it can then bond or move in more ways than were tried. So the values that this is likeliest to change aren't given, and the others are for the structures that were found."]}, "run_times": {"this_property": ["Our DFT code, r²SCAN single point, 7 runs: from 6 s (20 atoms, 36 k-points) to 91 s (80 atoms, 1 k-point, spin-polarised) on 4 vCPUs, summing to 6.5 min.", "Our DFT code, HSE06 single point with band energies (20 atoms, 24 k-points, bands at 1 k-point): 37 s on 16 vCPUs (AMD EPYC).", "Our DFT code, r²SCAN single point with band energies (20 atoms, 90 k-points, bands at 4 k-points): 14 s on 4 vCPUs (AMD EPYC).", "Our DFT code, r²SCAN DFPT Γ-point phonons, permittivity and Born charges with their ground state (20 atoms, 36 k-points, further k-points of its own for the field's response): 38 s on 16 vCPUs (AMD EPYC).", "pydefect, finite-size charge corrections, 19 runs: 1 to 3 s each on 4 vCPUs (AMD EPYC), summing to 42 s.", "Its runs, timed or not, include those on the perfect crystal, and any on an element, but not those behind its hull of competing phases."]}}